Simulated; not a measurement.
{"formula": "FeS2", "space_group": "Pbca", "property": "sound speeds, the Debye temperature, and rough estimates of the thermal conductivity", "method": {"name": "Christoffel's equation for sound, starting from the crystal as relaxed in PBE+U (U = 3.5 eV on Fe)", "program": "dft", "in_general": "The elastic constants, from strained cells in the ground state's own method, give the speeds and the Debye temperature. Cahill's model gives the conductivity of a glass, and Slack's formula a rough one for the crystal, with no scattering calculated and the anharmonicity guessed from Poisson's ratio. In our test on 51 measured crystals, with r²SCAN's elastic constants, Slack's was typically off by a factor of 2.6, either way. The ground state's own program gives the stresses. Our own scripts fit the elastic constants to them, and apply the published formulas."}, "structure": {"cell": {"a": 5.928, "b": 6.009, "c": 6.014}, "sites": [["Fe", "4a", 0, 0, 0], ["S", "8c", 0.0988, 0.1032, 0.3984]], "relaxed_in": "PBE+U (U = 3.5 eV on Fe)", "starting_structure": "a measured one from the Crystallography Open Database"}, "values": {"longitudinal_sound_speed_of_a_polycrystal_in_km/s": null, "shear_sound_speed_of_a_polycrystal_in_km/s": null, "Debye_mean_of_the_sound_speeds_in_km/s": null, "highest_sound_speed_in_any_direction_in_km/s": null, "lowest_sound_speed_in_any_direction_in_km/s": null, "acoustic_impedance_of_a_polycrystal_in_MRayl": null, "Debye_temperature_from_the_elastic_constants_in_K": null, "least_lattice_thermal_conductivity_at_300_K_by_Cahill's_model_in_W/(m_K)": null, "lattice_thermal_conductivity_at_300_K_by_Slack's_formula_in_W/(m_K)": null}, "notes_on_the_results": {"notes": ["Sound, from the elastic constants by the DFT code's PBE+U: not settled. A strained cell lies 0.4 meV per atom lower than it would if its stress were linear in the strain, so the stresses give no reliable elastic constants. That can happen where a strain lets an open shell's orbitals or spins settle into another state, or where the crystal is near an instability."]}, "run_times": {"this_calculation": ["PBE+U relaxation in a fixed cell for the elastic constants, 7 runs (12 atoms, 250 k-points, spin-polarised): from 47 s (3 steps) to 27 min (7 steps) on 16 vCPUs, summing to 41 min.", "PBE+U relaxation in a fixed cell for the elastic constants, with its SCF unconverged (12 atoms, 250 k-points, spin-polarised, 3 steps): 3.4 min on 16 vCPUs (AMD EPYC).", "Together these used 12 vCPU-hours."]}}